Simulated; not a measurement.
{"material": "amorphous Si₀.₆Pr₀.₄O₁.₈ on GaN", "family": "amorphous insulators on GaN and silicon carbide", "design": {"channel": "GaN", "host": "Si", "guest": "Pr", "share": 0.4, "nitrogen": 0}, "what": "one periodic stack of amorphous Si₀.₆Pr₀.₄O₁.₈ and GaN(0001), with two interfaces", "formula": "Ga120Pr16H18N120O81Si24", "method": "Quenched from the melt with the learned potential PET-MAD, and partly relaxed in r²SCAN (our DFT code) with the channel's inner planes held. The barriers use this stack's line-up, HSE06 edges for the channel, and dielectric-dependent PBE0 edges for the vibrating glass. The channel is two mirrored halves, whose backs are capped with hydrogen and face each other across a gap.", "check_against_measurements": {"summary": "Barriers for holes were compared with 18 photoemission values from three groups, mostly of simple oxides on GaN. A change of insulator within one group's values was 0.63 eV off, against 1.03 eV for predicting no change, but among the metal oxides alone it was hardly better than predicting no change. Barriers for electrons failed the same check (1.6 eV off, no better than no change), and oxynitrides, the interface's own dipole and the other properties are unchecked.", "properties": {"barrier for holes": {"bar": "missed, with an error in a change of 0.63 eV, where 0.5 was allowed and predicting no change gives 1.03", "least_change_taken_as_resolved": "0.65 eV"}}, "failed": {"barrier for electrons": "an error in a change of 1.63 eV, against a bar of 0.50 and 1.60 for predicting no change"}}, "known_limit": "Against 12 measured cases on GaN and SiC, ten of this method's conduction edges were within about 0.8 eV, as often high as low. MgO's was about 3 eV too low, and that of an oxide of Al and Ti 1.5 eV too high. So a change in the barrier for electrons between insulators was no better than predicting none. Where our DFT code holds a lanthanide's 4f shell in the core, it uses pslibrary's PAW files with an added f projector. That projector was set by agreement with VASP, so a repeat in VASP isn't wholly independent.", "caveats": ["The learned potential treated Pr as La. DFT has Pr with its 4f shell in the core, so the edges leave out any 4f levels.", "By our own rule, a cell is partly crystallised if its cations' strongest Bragg peak is over half a perfect crystal's. Glassy ones have 0.15 to 0.4 of it, and some lie between.", "The hybrid's gaps of these glasses can miss those of real films by about 2 eV either way. Silica's is 9.9 eV against a measured 8.9 (Afanas'ev and Stesmans, 2000), and MgO's barriers on GaN are 2.3 eV for holes and 0.1 for electrons, against a measured 1.2 and 2.8 (Supardan and colleagues, 2019)."], "against_photoemission": "This very pair wasn't compared. In the check's SiO₂ on GaN, the barrier for holes is within 0.1 eV of the median of 2 series of measurements (whose values span 1.2 eV). This design may miss by another amount.", "quench_ps": 14.1, "partly_crystallised": false, "strongest_bragg_peak_of_the_cations": 0.26, "barriers_ev": {"electrons": 2.481, "holes": 1.554}, "r2scan_gap_at_one_k_point_ev": 2.269, "largest_force_left_ev_angstrom": 0.136, "structure_from_learned_potential": {"lattice_angstrom": [[9.567, 5.524, 0.0], [-9.567, 5.524, 0.0], [0.0, 0.0, 47.546]], "sites_fractional": [["Ga", 0.001, 0.4972, 0.5904], ["Ga", 0.167, 0.8365, 0.5935], ["Ga", 0.9905, 0.9935, 0.59], ["Ga", 0.1669, 0.3335, 0.5905], ["Ga", 0.3341, 0.6741, 0.5917], ["Ga", 0.3309, 0.1674, 0.5899], ["Ga", 0.5066, 0.508, 0.5924], ["Ga", 0.6639, 0.8396, 0.5909], ["Ga", 0.5027, 0.0161, 0.589], ["Ga", 0.6697, 0.334, 0.5807], ["Ga", 0.8371, 0.6705, 0.5929], ["Ga", 0.8346, 0.1662, 0.5885], ["N", 0.1641, 0.6678, 0.5782], ["N", 0.3295, 0.0013, 0.5766], ["N", 0.1621, 0.1653, 0.5773], ["N", 0.3358, 0.5033, 0.5786], ["N", 0.498, 0.8417, 0.577], ["N", 0.5018, 0.3371, 0.577], ["N", 0.6705, 0.6727, 0.5779], ["N", 0.83, 1.0, 0.5756], ["N", 0.6732, 0.1703, 0.5738], ["N", 0.8371, 0.5034, 0.577], ["N", 0.0013, 0.832, 0.577], ["N", 0.0026, 0.3347, 0.5759], ["Ga", 0.167, 0.6679, 0.5365], ["Ga", 0.3318, 0.9991, 0.5357], ["Ga", 0.1651, 0.1661, 0.5359], ["Ga", 0.3336, 0.5008, 0.5365], ["Ga", 0.4999, 0.8341, 0.5359], ["Ga", 0.4976, 0.3339, 0.5348], ["Ga", 0.6678, 0.6679, 0.5365], ["Ga", 0.8329, 0.9992, 0.5351], ["Ga", 0.6673, 0.1646, 0.5333], ["Ga", 0.8368, 0.5037, 0.5348], ["Ga", 0.0008, 0.8331, 0.5362], ["Ga", 0.0007, 0.3337, 0.5352], ["N", 0.0, 0.5, 0.522], ["N", 0.1667, 0.8333, 0.522], ["N", 0.0, 0.0, 0.522], ["N", 0.1667, 0.3333, 0.522], ["N", 0.3333, 0.6667, 0.522], ["N", 0.3333, 0.1667, 0.522], ["N", 0.5, 0.5, 0.522], ["N", 0.6667, 0.8333, 0.522], ["N", 0.5, 0.0, 0.522], ["N", 0.6667, 0.3333, 0.522], ["N", 0.8333, 0.6667, 0.522], ["N", 0.8333, 0.1667, 0.522], ["Ga", 0.0, 0.5, 0.4809], ["Ga", 0.1667, 0.8333, 0.4809], ["Ga", 0.0, 0.0, 0.4809], ["Ga", 0.1667, 0.3333, 0.4809], ["Ga", 0.3333, 0.6667, 0.4809], ["Ga", 0.3333, 0.1667, 0.4809], ["Ga", 0.5, 0.5, 0.4809], ["Ga", 0.6667, 0.8333, 0.4809], ["Ga", 0.5, 0.0, 0.4809], ["Ga", 0.6667, 0.3333, 0.4809], ["Ga", 0.8333, 0.6667, 0.4809], ["Ga", 0.8333, 0.1667, 0.4809], ["N", 0.1667, 0.6667, 0.4674], ["N", 0.3333, 1.0, 0.4674], ["N", 0.1667, 0.1667, 0.4674], ["N", 0.3333, 0.5, 0.4674], ["N", 0.5, 0.8333, 0.4674], ["N", 0.5, 0.3333, 0.4674], ["N", 0.6667, 0.6667, 0.4674], ["N", 0.8333, 1.0, 0.4674], ["N", 0.6667, 0.1667, 0.4674], ["N", 0.8333, 0.5, 0.4674], ["N", 0.0, 0.8333, 0.4674], ["N", 1.0, 0.3333, 0.4674], ["Ga", 0.1667, 0.6667, 0.4262], ["Ga", 0.3333, 1.0, 0.4262], ["Ga", 0.1667, 0.1667, 0.4262], ["Ga", 0.3333, 0.5, 0.4262], ["Ga", 0.5, 0.8333, 0.4262], ["Ga", 0.5, 0.3333, 0.4262], ["Ga", 0.6667, 0.6667, 0.4262], ["Ga", 0.8333, 1.0, 0.4262], ["Ga", 0.6667, 0.1667, 0.4262], ["Ga", 0.8333, 0.5, 0.4262], ["Ga", 0.0, 0.8333, 0.4262], ["Ga", 1.0, 0.3333, 0.4262], ["N", 0.0, 0.5, 0.4128], ["N", 0.1667, 0.8333, 0.4128], ["N", 0.0, 0.0, 0.4128], ["N", 0.1667, 0.3333, 0.4128], ["N", 0.3333, 0.6667, 0.4128], ["N", 0.3333, 0.1667, 0.4128], ["N", 0.5, 0.5, 0.4128], ["N", 0.6667, 0.8333, 0.4128], ["N", 0.5, 0.0, 0.4128], ["N", 0.6667, 0.3333, 0.4128], ["N", 0.8333, 0.6667, 0.4128], ["N", 0.8333, 0.1667, 0.4128], ["Ga", 0.0, 0.5, 0.3716], ["Ga", 0.1667, 0.8333, 0.3716], ["Ga", 0.0, 0.0, 0.3716], ["Ga", 0.1667, 0.3333, 0.3716], ["Ga", 0.3333, 0.6667, 0.3716], ["Ga", 0.3333, 0.1667, 0.3716], ["Ga", 0.5, 0.5, 0.3716], ["Ga", 0.6667, 0.8333, 0.3716], ["Ga", 0.5, 0.0, 0.3716], ["Ga", 0.6667, 0.3333, 0.3716], ["Ga", 0.8333, 0.6667, 0.3716], ["Ga", 0.8333, 0.1667, 0.3716], ["N", 0.1667, 0.6667, 0.3582], ["N", 0.3333, 1.0, 0.3582], ["N", 0.1667, 0.1667, 0.3582], ["N", 0.3333, 0.5, 0.3582], ["N", 0.5, 0.8333, 0.3582], ["N", 0.5, 0.3333, 0.3582], ["N", 0.6667, 0.6667, 0.3582], ["N", 0.8333, 1.0, 0.3582], ["N", 0.6667, 0.1667, 0.3582], ["N", 0.8333, 0.5, 0.3582], ["N", 0.0, 0.8333, 0.3582], ["N", 1.0, 0.3333, 0.3582], ["H", 0.3333, 1.0, 0.3367], ["H", 0.1667, 0.1667, 0.3367], ["H", 0.3333, 0.5, 0.3367], ["H", 0.5, 0.8333, 0.3367], ["H", 0.6667, 0.6667, 0.3367], ["H", 0.6667, 0.1667, 0.3367], ["H", 0.8333, 0.5, 0.3367], ["H", 0.0, 0.8333, 0.3367], ["H", 1.0, 0.3333, 0.3367], ["Ga", 0.9928, 0.4947, 1.0], ["Ga", 0.1632, 0.8315, 0.0021], ["Ga", 0.0023, 0.005, 0.0011], ["Ga", 0.167, 0.3402, 0.9979], ["Ga", 0.3294, 0.6654, 0.0001], ["Ga", 0.3302, 0.1618, 0.0024], ["Ga", 0.507, 0.4981, 0.9992], ["Ga", 0.6681, 0.8349, 0.9996], ["Ga", 0.4964, 0.9989, 0.001], ["Ga", 0.6631, 0.3301, 0.0007], ["Ga", 0.835, 0.6742, 0.0011], ["Ga", 0.8303, 0.1638, 0.001], ["N", 0.1591, 0.6615, 0.0138], ["N", 0.3306, 0.9962, 0.0155], ["N", 0.1676, 0.1742, 0.0128], ["N", 0.3382, 0.5004, 0.0121], ["N", 0.4991, 0.832, 0.0125], ["N", 0.4978, 0.3287, 0.014], ["N", 0.6654, 0.6675, 0.0137], ["N", 0.8324, 0.0008, 0.0144], ["N", 0.663, 0.1649, 0.0142], ["N", 0.8289, 0.5016, 0.0129], ["N", 0.0018, 0.8381, 0.0151], ["N", 0.9995, 0.3327, 0.0132], ["Ga", 0.1655, 0.6658, 0.0547], ["Ga", 0.3332, 0.9994, 0.0556], ["Ga", 0.1665, 0.1682, 0.0544], ["Ga", 0.3342, 0.4996, 0.0538], ["Ga", 0.5003, 0.8331, 0.0542], ["Ga", 0.5001, 0.3331, 0.0549], ["Ga", 0.6663, 0.6668, 0.0546], ["Ga", 0.833, 0.9999, 0.0549], ["Ga", 0.6661, 0.1664, 0.0549], ["Ga", 0.833, 0.5005, 0.0545], ["Ga", 0.0005, 0.8342, 0.0554], ["Ga", 0.0006, 0.3333, 0.0544], ["N", 0.0, 0.5, 0.0681], ["N", 0.1667, 0.8333, 0.0681], ["N", 0.0, 0.0, 0.0681], ["N", 0.1667, 0.3333, 0.0681], ["N", 0.3333, 0.6667, 0.0681], ["N", 0.3333, 0.1667, 0.0681], ["N", 0.5, 0.5, 0.0681], ["N", 0.6667, 0.8333, 0.0681], ["N", 0.5, 0.0, 0.0681], ["N", 0.6667, 0.3333, 0.0681], ["N", 0.8333, 0.6667, 0.0681], ["N", 0.8333, 0.1667, 0.0681], ["Ga", 0.0, 0.5, 0.1092], ["Ga", 0.1667, 0.8333, 0.1092], ["Ga", 0.0, 0.0, 0.1092], ["Ga", 0.1667, 0.3333, 0.1092], ["Ga", 0.3333, 0.6667, 0.1092], ["Ga", 0.3333, 0.1667, 0.1092], ["Ga", 0.5, 0.5, 0.1092], ["Ga", 0.6667, 0.8333, 0.1092], ["Ga", 0.5, 0.0, 0.1092], ["Ga", 0.6667, 0.3333, 0.1092], ["Ga", 0.8333, 0.6667, 0.1092], ["Ga", 0.8333, 0.1667, 0.1092], ["N", 0.1667, 0.6667, 0.1227], ["N", 0.3333, 1.0, 0.1227], ["N", 0.1667, 0.1667, 0.1227], ["N", 0.3333, 0.5, 0.1227], ["N", 0.5, 0.8333, 0.1227], ["N", 0.5, 0.3333, 0.1227], ["N", 0.6667, 0.6667, 0.1227], ["N", 0.8333, 1.0, 0.1227], ["N", 0.6667, 0.1667, 0.1227], ["N", 0.8333, 0.5, 0.1227], ["N", 0.0, 0.8333, 0.1227], ["N", 1.0, 0.3333, 0.1227], ["Ga", 0.1667, 0.6667, 0.1639], ["Ga", 0.3333, 1.0, 0.1639], ["Ga", 0.1667, 0.1667, 0.1639], ["Ga", 0.3333, 0.5, 0.1639], ["Ga", 0.5, 0.8333, 0.1639], ["Ga", 0.5, 0.3333, 0.1639], ["Ga", 0.6667, 0.6667, 0.1639], ["Ga", 0.8333, 1.0, 0.1639], ["Ga", 0.6667, 0.1667, 0.1639], ["Ga", 0.8333, 0.5, 0.1639], ["Ga", 0.0, 0.8333, 0.1639], ["Ga", 1.0, 0.3333, 0.1639], ["N", 0.0, 0.5, 0.1773], ["N", 0.1667, 0.8333, 0.1773], ["N", 0.0, 0.0, 0.1773], ["N", 0.1667, 0.3333, 0.1773], ["N", 0.3333, 0.6667, 0.1773], ["N", 0.3333, 0.1667, 0.1773], ["N", 0.5, 0.5, 0.1773], ["N", 0.6667, 0.8333, 0.1773], ["N", 0.5, 0.0, 0.1773], ["N", 0.6667, 0.3333, 0.1773], ["N", 0.8333, 0.6667, 0.1773], ["N", 0.8333, 0.1667, 0.1773], ["Ga", 0.0, 0.5, 0.2185], ["Ga", 0.1667, 0.8333, 0.2185], ["Ga", 0.0, 0.0, 0.2185], ["Ga", 0.1667, 0.3333, 0.2185], ["Ga", 0.3333, 0.6667, 0.2185], ["Ga", 0.3333, 0.1667, 0.2185], ["Ga", 0.5, 0.5, 0.2185], ["Ga", 0.6667, 0.8333, 0.2185], ["Ga", 0.5, 0.0, 0.2185], ["Ga", 0.6667, 0.3333, 0.2185], ["Ga", 0.8333, 0.6667, 0.2185], ["Ga", 0.8333, 0.1667, 0.2185], ["N", 0.1667, 0.6667, 0.232], ["N", 0.3333, 1.0, 0.232], ["N", 0.1667, 0.1667, 0.232], ["N", 0.3333, 0.5, 0.232], ["N", 0.5, 0.8333, 0.232], ["N", 0.5, 0.3333, 0.232], ["N", 0.6667, 0.6667, 0.232], ["N", 0.8333, 1.0, 0.232], ["N", 0.6667, 0.1667, 0.232], ["N", 0.8333, 0.5, 0.232], ["N", 0.0, 0.8333, 0.232], ["N", 1.0, 0.3333, 0.232], ["H", 0.3333, 1.0, 0.2534], ["H", 0.1667, 0.1667, 0.2534], ["H", 0.3333, 0.5, 0.2534], ["H", 0.5, 0.8333, 0.2534], ["H", 0.6667, 0.6667, 0.2534], ["H", 0.6667, 0.1667, 0.2534], ["H", 0.8333, 0.5, 0.2534], ["H", 0.0, 0.8333, 0.2534], ["H", 1.0, 0.3333, 0.2534], ["O", 0.3745, 0.5673, 0.8706], ["O", 0.0771, 0.6503, 0.8218], ["O", 0.5015, 0.1199, 0.6852], ["Si", 0.269, 0.2164, 0.7624], ["Pr", 0.5662, 0.0197, 0.9134], ["Si", 0.9192, 0.7447, 0.8564], ["O", 0.5787, 0.1233, 0.8706], ["O", 0.6054, 0.7001, 0.9033], ["Si", 0.8865, 0.1427, 0.6924], ["O", 0.7413, 0.7921, 0.7217], ["O", 0.6381, 0.9459, 0.7856], ["O", 0.3608, 0.53, 0.9243], ["Pr", 0.0007, 0.9452, 0.7242], ["Pr", 0.5321, 0.8196, 0.7343], ["O", 0.1752, 0.5872, 0.6885], ["O", 0.033, 0.8984, 0.8442], ["O", 0.9726, 0.2867, 0.6743], ["Si", 0.0043, 0.0207, 0.8296], ["O", 0.1674, 0.117, 0.8192], ["O", 0.314, 0.1239, 0.9642], ["O", 0.3688, 0.8704, 0.7857], ["O", 0.9986, 0.6966, 0.878], ["O", 0.9559, 0.9578, 0.6276], ["O", 0.9, 0.5519, 0.7273], ["Si", 0.9373, 0.6267, 0.7579], ["O", 0.3723, 0.2981, 0.7365], ["O", 0.1186, 0.4356, 0.8554], ["Pr", 0.2831, 0.2573, 0.9261], ["Pr", 0.552, 0.3103, 0.6487], ["Pr", 0.3617, 0.5374, 0.6588], ["O", 0.3386, 0.6923, 0.6301], ["O", 0.6485, 0.8525, 0.6291], ["O", 0.9018, 0.9348, 0.8039], ["Si", 0.622, 0.4215, 0.9394], ["O", 0.8066, 0.2783, 0.9146], ["O", 0.8045, 0.1748, 0.9633], ["Si", 0.443, 0.6496, 0.9002], ["Si", 0.31, 0.3008, 0.7057], ["Pr", 0.4951, 0.9094, 0.6527], ["O", 0.723, 0.1053, 0.6942], ["O", 0.7664, 0.5284, 0.9251], ["O", 0.9895, 0.0061, 0.9626], ["Si", 0.3255, 0.2476, 0.822], ["Si", 0.0208, 0.2779, 0.7508], ["Pr", 0.0218, 0.6496, 0.6618], ["O", 0.2573, 0.4171, 0.7059], ["O", 0.2074, 0.2894, 0.8847], ["O", 0.5945, 0.6702, 0.7666], ["O", 0.868, 0.7312, 0.964], ["O", 0.5517, 0.0765, 0.817], ["O", 0.8455, 0.6535, 0.631], ["O", 0.1758, 0.8467, 0.963], ["O", 0.8483, 0.1816, 0.627], ["Si", 0.746, 0.4629, 0.7126], ["Si", 0.9857, 0.3117, 0.6399], ["O", 0.2845, 0.6493, 0.9632], ["O", 0.9495, 0.1029, 0.8481], ["Si", 0.2243, 0.5234, 0.9409], ["O", 0.181, 0.1452, 0.7002], ["O", 0.8713, 0.5091, 0.7835], ["O", 0.3227, 0.6431, 0.7366], ["O", 0.8397, 0.6293, 0.8307], ["Si", 0.7005, 0.667, 0.7438], ["Si", 0.8538, 0.863, 0.9516], ["O", 0.8478, 0.7106, 0.7605], ["Pr", 0.1838, 0.8889, 0.7977], ["Si", 0.4672, 0.0849, 0.8459], ["Si", 0.611, 0.1444, 0.7093], ["Pr", 0.7675, 0.7852, 0.6581], ["O", 0.674, 0.3206, 0.9597], ["O", 0.8426, 0.3816, 0.8306], ["O", 0.5225, 0.5082, 0.6309], ["O", 0.3349, 0.1918, 0.6279], ["O", 0.1896, 0.0488, 0.7604], ["O", 0.0695, 0.4287, 0.7371], ["Si", 0.8189, 0.3106, 0.9476], ["Si", 0.7517, 0.8367, 0.8939], ["O", 0.7925, 0.7764, 0.8656], ["O", 0.3254, 0.9336, 0.8459], ["O", 0.4232, 0.3574, 0.681], ["O", 0.1495, 0.2633, 0.7635], ["O", 0.0058, 0.8314, 0.6852], ["Pr", 0.1454, 0.037, 0.654], ["O", 0.4252, 0.2062, 0.8396], ["O", 0.4142, 0.7787, 0.8999], ["O", 0.8973, 0.0116, 0.6822], ["O", 0.6912, 0.3028, 0.7237], ["O", 0.736, 0.9722, 0.891], ["O", 0.6515, 0.518, 0.7286], ["O", 0.3227, 0.3809, 0.8345], ["O", 0.3768, 0.2729, 0.7894], ["Pr", 0.9969, 0.6618, 0.9279], ["O", 0.7569, 0.4774, 0.6796], ["O", 0.1729, 0.3715, 0.9582], ["O", 0.5162, 0.7532, 0.6837], ["O", 0.9895, 0.4576, 0.6302], ["O", 0.1378, 0.3294, 0.6305], ["Pr", 0.2315, 0.698, 0.8616], ["O", 0.5661, 0.0554, 0.7382], ["Si", 0.9125, 0.5367, 0.8179], ["Si", 0.2043, 0.5276, 0.717], ["Pr", 0.8792, 0.2489, 0.8663], ["O", 0.533, 0.0938, 0.6247], ["O", 0.1315, 0.5453, 0.9174], ["Pr", 0.7008, 0.2134, 0.777], ["O", 0.3264, 0.9942, 0.9178], ["O", 0.9458, 0.4578, 0.9612], ["O", 0.5021, 0.3199, 0.9181], ["O", 0.4608, 0.9921, 0.9626], ["O", 0.4902, 0.8027, 0.8286], ["O", 0.8685, 0.8555, 0.9175], ["O", 0.9065, 0.2443, 0.7747], ["Pr", 0.6775, 0.7727, 0.8106], ["Si", 0.3159, 0.9857, 0.9511], ["O", 0.7068, 0.8496, 0.9615], ["Si", 0.2468, 0.4081, 0.8616], ["Si", 0.5019, 0.9125, 0.8048], ["O", 0.0936, 0.7443, 0.7604], ["O", 0.1715, 0.8461, 0.6326], ["O", 0.9446, 0.1612, 0.7254], ["O", 0.5479, 0.472, 0.9628]]}, "structure_after_r2scan": {"lattice_angstrom": [[9.567, 5.524, 0.0], [-9.567, 5.524, 0.0], [0.0, 0.0, 47.546]], "sites_fractional": [["Ga", 0.0013, 0.4944, 0.5906], ["Ga", 0.1672, 0.834, 0.5935], ["Ga", 0.9926, 0.993, 0.5904], ["Ga", 0.1682, 0.3329, 0.5904], ["Ga", 0.3358, 0.6723, 0.5919], ["Ga", 0.3299, 0.164, 0.5901], ["Ga", 0.5075, 0.5054, 0.5925], ["Ga", 0.6664, 0.8384, 0.5906], ["Ga", 0.5037, 0.0143, 0.5891], ["Ga", 0.6703, 0.3324, 0.581], ["Ga", 0.838, 0.6694, 0.5931], ["Ga", 0.8365, 0.1649, 0.5883], ["N", 0.1651, 0.6654, 0.5784], ["N", 0.3302, 0.9991, 0.5765], ["N", 0.163, 0.1648, 0.5772], ["N", 0.3373, 0.5022, 0.5784], ["N", 0.4996, 0.8405, 0.577], ["N", 0.5017, 0.3342, 0.577], ["N", 0.6712, 0.6707, 0.5778], ["N", 0.8322, 0.9989, 0.5755], ["N", 0.6745, 0.1691, 0.5738], ["N", 0.8379, 0.502, 0.5771], ["N", 0.0023, 0.8309, 0.5769], ["N", 0.004, 0.3338, 0.5756], ["Ga", 0.1671, 0.6676, 0.5368], ["Ga", 0.3317, 0.9987, 0.5359], ["Ga", 0.165, 0.166, 0.5361], ["Ga", 0.3338, 0.5007, 0.5367], ["Ga", 0.5, 0.834, 0.5361], ["Ga", 0.4976, 0.3337, 0.535], ["Ga", 0.6679, 0.6677, 0.5366], ["Ga", 0.8333, 0.9991, 0.5352], ["Ga", 0.6675, 0.1646, 0.5335], ["Ga", 0.837, 0.5037, 0.5351], ["Ga", 0.001, 0.8331, 0.5364], ["Ga", 0.001, 0.3337, 0.5352], ["N", 0.0, 0.5, 0.522], ["N", 0.1667, 0.8333, 0.522], ["N", 0.0, 0.0, 0.522], ["N", 0.1667, 0.3333, 0.522], ["N", 0.3333, 0.6667, 0.522], ["N", 0.3333, 0.1667, 0.522], ["N", 0.5, 0.5, 0.522], ["N", 0.6667, 0.8333, 0.522], ["N", 0.5, 0.0, 0.522], ["N", 0.6667, 0.3333, 0.522], ["N", 0.8333, 0.6667, 0.522], ["N", 0.8333, 0.1667, 0.522], ["Ga", 0.0, 0.5, 0.4809], ["Ga", 0.1667, 0.8333, 0.4809], ["Ga", 0.0, 0.0, 0.4809], ["Ga", 0.1667, 0.3333, 0.4809], ["Ga", 0.3333, 0.6667, 0.4809], ["Ga", 0.3333, 0.1667, 0.4809], ["Ga", 0.5, 0.5, 0.4809], ["Ga", 0.6667, 0.8333, 0.4809], ["Ga", 0.5, 0.0, 0.4809], ["Ga", 0.6667, 0.3333, 0.4809], ["Ga", 0.8333, 0.6667, 0.4809], ["Ga", 0.8333, 0.1667, 0.4809], ["N", 0.1667, 0.6667, 0.4674], ["N", 0.3333, 1.0, 0.4674], ["N", 0.1667, 0.1667, 0.4674], ["N", 0.3333, 0.5, 0.4674], ["N", 0.5, 0.8333, 0.4674], ["N", 0.5, 0.3333, 0.4674], ["N", 0.6667, 0.6667, 0.4674], ["N", 0.8333, 1.0, 0.4674], ["N", 0.6667, 0.1667, 0.4674], ["N", 0.8333, 0.5, 0.4674], ["N", 0.0, 0.8333, 0.4674], ["N", 1.0, 0.3333, 0.4674], ["Ga", 0.1667, 0.6667, 0.4262], ["Ga", 0.3333, 1.0, 0.4262], ["Ga", 0.1667, 0.1667, 0.4262], ["Ga", 0.3333, 0.5, 0.4262], ["Ga", 0.5, 0.8333, 0.4262], ["Ga", 0.5, 0.3333, 0.4262], ["Ga", 0.6667, 0.6667, 0.4262], ["Ga", 0.8333, 1.0, 0.4262], ["Ga", 0.6667, 0.1667, 0.4262], ["Ga", 0.8333, 0.5, 0.4262], ["Ga", 0.0, 0.8333, 0.4262], ["Ga", 1.0, 0.3333, 0.4262], ["N", 0.0, 0.5, 0.4128], ["N", 0.1667, 0.8333, 0.4128], ["N", 0.0, 0.0, 0.4128], ["N", 0.1667, 0.3333, 0.4128], ["N", 0.3333, 0.6667, 0.4128], ["N", 0.3333, 0.1667, 0.4128], ["N", 0.5, 0.5, 0.4128], ["N", 0.6667, 0.8333, 0.4128], ["N", 0.5, 0.0, 0.4128], ["N", 0.6667, 0.3333, 0.4128], ["N", 0.8333, 0.6667, 0.4128], ["N", 0.8333, 0.1667, 0.4128], ["Ga", 0.0, 0.5, 0.3716], ["Ga", 0.1667, 0.8333, 0.3716], ["Ga", 0.0, 0.0, 0.3716], ["Ga", 0.1667, 0.3333, 0.3716], ["Ga", 0.3333, 0.6667, 0.3716], ["Ga", 0.3333, 0.1667, 0.3716], ["Ga", 0.5, 0.5, 0.3716], ["Ga", 0.6667, 0.8333, 0.3716], ["Ga", 0.5, 0.0, 0.3716], ["Ga", 0.6667, 0.3333, 0.3716], ["Ga", 0.8333, 0.6667, 0.3716], ["Ga", 0.8333, 0.1667, 0.3716], ["N", 0.1667, 0.6667, 0.3582], ["N", 0.3333, 1.0, 0.3582], ["N", 0.1667, 0.1667, 0.3582], ["N", 0.3333, 0.5, 0.3582], ["N", 0.5, 0.8333, 0.3582], ["N", 0.5, 0.3333, 0.3582], ["N", 0.6667, 0.6667, 0.3582], ["N", 0.8333, 1.0, 0.3582], ["N", 0.6667, 0.1667, 0.3582], ["N", 0.8333, 0.5, 0.3582], ["N", 0.0, 0.8333, 0.3582], ["N", 1.0, 0.3333, 0.3582], ["H", 0.3333, 1.0, 0.3367], ["H", 0.1667, 0.1667, 0.3367], ["H", 0.3333, 0.5, 0.3367], ["H", 0.5, 0.8333, 0.3367], ["H", 0.6667, 0.6667, 0.3367], ["H", 0.6667, 0.1667, 0.3367], ["H", 0.8333, 0.5, 0.3367], ["H", 0.0, 0.8333, 0.3367], ["H", 1.0, 0.3333, 0.3367], ["Ga", 0.9925, 0.4936, 0.9992], ["Ga", 0.1633, 0.8303, 0.0015], ["Ga", 0.0019, 0.0041, 0.0004], ["Ga", 0.1676, 0.3419, 0.9978], ["Ga", 0.3312, 0.666, 1.0], ["Ga", 0.3299, 0.1595, 0.0013], ["Ga", 0.5069, 0.4961, 0.9983], ["Ga", 0.6682, 0.8335, 0.9991], ["Ga", 0.4974, 0.9985, 0.0004], ["Ga", 0.6637, 0.3288, 0.0004], ["Ga", 0.8359, 0.6733, 0.0012], ["Ga", 0.8308, 0.1632, 0.0009], ["N", 0.1594, 0.6603, 0.0134], ["N", 0.3309, 0.9953, 0.015], ["N", 0.1681, 0.174, 0.0121], ["N", 0.3395, 0.5006, 0.012], ["N", 0.5005, 0.8324, 0.0124], ["N", 0.4977, 0.327, 0.0135], ["N", 0.6651, 0.6654, 0.0133], ["N", 0.8326, 0.9997, 0.0141], ["N", 0.6635, 0.1643, 0.0141], ["N", 0.8295, 0.5004, 0.0128], ["N", 0.0027, 0.8382, 0.0149], ["N", 0.9999, 0.3329, 0.0131], ["Ga", 0.1653, 0.6656, 0.0545], ["Ga", 0.3332, 0.9994, 0.0553], ["Ga", 0.1666, 0.1682, 0.054], ["Ga", 0.3345, 0.4997, 0.0537], ["Ga", 0.5005, 0.8334, 0.0541], ["Ga", 0.4999, 0.3328, 0.0546], ["Ga", 0.6659, 0.6664, 0.0543], ["Ga", 0.833, 0.9998, 0.0547], ["Ga", 0.6659, 0.1662, 0.0548], ["Ga", 0.8331, 0.5003, 0.0544], ["Ga", 0.0007, 0.8344, 0.0552], ["Ga", 0.0006, 0.3335, 0.0543], ["N", 0.0, 0.5, 0.0681], ["N", 0.1667, 0.8333, 0.0681], ["N", 0.0, 0.0, 0.0681], ["N", 0.1667, 0.3333, 0.0681], ["N", 0.3333, 0.6667, 0.0681], ["N", 0.3333, 0.1667, 0.0681], ["N", 0.5, 0.5, 0.0681], ["N", 0.6667, 0.8333, 0.0681], ["N", 0.5, 0.0, 0.0681], ["N", 0.6667, 0.3333, 0.0681], ["N", 0.8333, 0.6667, 0.0681], ["N", 0.8333, 0.1667, 0.0681], ["Ga", 0.0, 0.5, 0.1092], ["Ga", 0.1667, 0.8333, 0.1092], ["Ga", 0.0, 0.0, 0.1092], ["Ga", 0.1667, 0.3333, 0.1092], ["Ga", 0.3333, 0.6667, 0.1092], ["Ga", 0.3333, 0.1667, 0.1092], ["Ga", 0.5, 0.5, 0.1092], ["Ga", 0.6667, 0.8333, 0.1092], ["Ga", 0.5, 0.0, 0.1092], ["Ga", 0.6667, 0.3333, 0.1092], ["Ga", 0.8333, 0.6667, 0.1092], ["Ga", 0.8333, 0.1667, 0.1092], ["N", 0.1667, 0.6667, 0.1227], ["N", 0.3333, 1.0, 0.1227], ["N", 0.1667, 0.1667, 0.1227], ["N", 0.3333, 0.5, 0.1227], ["N", 0.5, 0.8333, 0.1227], ["N", 0.5, 0.3333, 0.1227], ["N", 0.6667, 0.6667, 0.1227], ["N", 0.8333, 1.0, 0.1227], ["N", 0.6667, 0.1667, 0.1227], ["N", 0.8333, 0.5, 0.1227], ["N", 0.0, 0.8333, 0.1227], ["N", 1.0, 0.3333, 0.1227], ["Ga", 0.1667, 0.6667, 0.1639], ["Ga", 0.3333, 1.0, 0.1639], ["Ga", 0.1667, 0.1667, 0.1639], ["Ga", 0.3333, 0.5, 0.1639], ["Ga", 0.5, 0.8333, 0.1639], ["Ga", 0.5, 0.3333, 0.1639], ["Ga", 0.6667, 0.6667, 0.1639], ["Ga", 0.8333, 1.0, 0.1639], ["Ga", 0.6667, 0.1667, 0.1639], ["Ga", 0.8333, 0.5, 0.1639], ["Ga", 0.0, 0.8333, 0.1639], ["Ga", 1.0, 0.3333, 0.1639], ["N", 0.0, 0.5, 0.1773], ["N", 0.1667, 0.8333, 0.1773], ["N", 0.0, 0.0, 0.1773], ["N", 0.1667, 0.3333, 0.1773], ["N", 0.3333, 0.6667, 0.1773], ["N", 0.3333, 0.1667, 0.1773], ["N", 0.5, 0.5, 0.1773], ["N", 0.6667, 0.8333, 0.1773], ["N", 0.5, 0.0, 0.1773], ["N", 0.6667, 0.3333, 0.1773], ["N", 0.8333, 0.6667, 0.1773], ["N", 0.8333, 0.1667, 0.1773], ["Ga", 0.0, 0.5, 0.2185], ["Ga", 0.1667, 0.8333, 0.2185], ["Ga", 0.0, 0.0, 0.2185], ["Ga", 0.1667, 0.3333, 0.2185], ["Ga", 0.3333, 0.6667, 0.2185], ["Ga", 0.3333, 0.1667, 0.2185], ["Ga", 0.5, 0.5, 0.2185], ["Ga", 0.6667, 0.8333, 0.2185], ["Ga", 0.5, 0.0, 0.2185], ["Ga", 0.6667, 0.3333, 0.2185], ["Ga", 0.8333, 0.6667, 0.2185], ["Ga", 0.8333, 0.1667, 0.2185], ["N", 0.1667, 0.6667, 0.232], ["N", 0.3333, 1.0, 0.232], ["N", 0.1667, 0.1667, 0.232], ["N", 0.3333, 0.5, 0.232], ["N", 0.5, 0.8333, 0.232], ["N", 0.5, 0.3333, 0.232], ["N", 0.6667, 0.6667, 0.232], ["N", 0.8333, 1.0, 0.232], ["N", 0.6667, 0.1667, 0.232], ["N", 0.8333, 0.5, 0.232], ["N", 0.0, 0.8333, 0.232], ["N", 1.0, 0.3333, 0.232], ["H", 0.3333, 1.0, 0.2534], ["H", 0.1667, 0.1667, 0.2534], ["H", 0.3333, 0.5, 0.2534], ["H", 0.5, 0.8333, 0.2534], ["H", 0.6667, 0.6667, 0.2534], ["H", 0.6667, 0.1667, 0.2534], ["H", 0.8333, 0.5, 0.2534], ["H", 0.0, 0.8333, 0.2534], ["H", 1.0, 0.3333, 0.2534], ["O", 0.3643, 0.5518, 0.8705], ["O", 0.0789, 0.6357, 0.8227], ["O", 0.5046, 0.1085, 0.6838], ["Si", 0.2778, 0.2099, 0.7625], ["Pr", 0.564, 0.0111, 0.9126], ["Si", 0.9203, 0.7316, 0.8555], ["O", 0.5819, 0.1066, 0.8691], ["O", 0.607, 0.69, 0.9004], ["Si", 0.8893, 0.1305, 0.6926], ["O", 0.7565, 0.7825, 0.7253], ["O", 0.6391, 0.9306, 0.7813], ["O", 0.3645, 0.5322, 0.924], ["Pr", 0.0102, 0.9346, 0.7267], ["Pr", 0.5281, 0.8074, 0.733], ["O", 0.1621, 0.5598, 0.6848], ["O", 0.0343, 0.8787, 0.8409], ["O", 0.9754, 0.2741, 0.6743], ["Si", 0.0045, 0.002, 0.8264], ["O", 0.17, 0.0952, 0.8166], ["O", 0.3097, 0.1169, 0.9629], ["O", 0.3676, 0.8425, 0.7853], ["O", 0.0006, 0.6899, 0.8786], ["O", 0.9609, 0.9577, 0.6278], ["O", 0.8869, 0.5434, 0.7293], ["Si", 0.9059, 0.6061, 0.761], ["O", 0.3795, 0.2911, 0.7361], ["O", 0.1091, 0.4139, 0.8568], ["Pr", 0.2929, 0.2725, 0.929], ["Pr", 0.5462, 0.2955, 0.6492], ["Pr", 0.3633, 0.5281, 0.6594], ["O", 0.3474, 0.6904, 0.6302], ["O", 0.6568, 0.8532, 0.6286], ["O", 0.9074, 0.9176, 0.8], ["Si", 0.6198, 0.4133, 0.9387], ["O", 0.802, 0.2681, 0.9144], ["O", 0.8091, 0.1746, 0.9633], ["Si", 0.4456, 0.644, 0.8984], ["Si", 0.3098, 0.2923, 0.7061], ["Pr", 0.5045, 0.9026, 0.6524], ["O", 0.7253, 0.0948, 0.6935], ["O", 0.7626, 0.5234, 0.9246], ["O", 0.986, 0.0005, 0.9619], ["Si", 0.3242, 0.2292, 0.8219], ["Si", 0.0235, 0.2658, 0.7506], ["Pr", 0.0189, 0.6417, 0.6618], ["O", 0.2671, 0.4168, 0.706], ["O", 0.1994, 0.2764, 0.8878], ["O", 0.5561, 0.6426, 0.7609], ["O", 0.867, 0.7256, 0.9638], ["O", 0.554, 0.0522, 0.8156], ["O", 0.8444, 0.6508, 0.631], ["O", 0.1744, 0.8412, 0.9624], ["O", 0.856, 0.1784, 0.6264], ["Si", 0.7435, 0.4503, 0.7114], ["Si", 0.9893, 0.3092, 0.6404], ["O", 0.2978, 0.6589, 0.9628], ["O", 0.952, 0.0855, 0.8449], ["Si", 0.2315, 0.5326, 0.9407], ["O", 0.179, 0.137, 0.7011], ["O", 0.882, 0.4892, 0.7847], ["O", 0.3053, 0.6523, 0.7317], ["O", 0.8391, 0.6093, 0.8312], ["Si", 0.6748, 0.6366, 0.7423], ["Si", 0.8513, 0.8563, 0.9511], ["O", 0.7713, 0.6281, 0.7678], ["Pr", 0.1885, 0.8745, 0.798], ["Si", 0.4685, 0.0611, 0.8445], ["Si", 0.6122, 0.1334, 0.7085], ["Pr", 0.77, 0.7821, 0.6591], ["O", 0.6749, 0.3181, 0.9596], ["O", 0.8451, 0.3639, 0.8324], ["O", 0.5217, 0.4993, 0.6307], ["O", 0.329, 0.1782, 0.628], ["O", 0.2086, 0.0429, 0.7607], ["O", 0.0677, 0.4138, 0.7356], ["Si", 0.8188, 0.307, 0.9471], ["Si", 0.7547, 0.829, 0.8925], ["O", 0.8002, 0.7716, 0.8645], ["O", 0.3285, 0.9089, 0.845], ["O", 0.4145, 0.3408, 0.6799], ["O", 0.1533, 0.2497, 0.7617], ["O", 0.0108, 0.8223, 0.686], ["Pr", 0.1437, 0.024, 0.6557], ["O", 0.4243, 0.18, 0.8369], ["O", 0.4209, 0.7751, 0.8976], ["O", 0.9001, 0.9997, 0.6821], ["O", 0.6886, 0.2906, 0.7232], ["O", 0.7413, 0.9664, 0.8906], ["O", 0.6387, 0.5067, 0.7213], ["O", 0.3121, 0.3514, 0.8373], ["O", 0.3809, 0.2764, 0.7899], ["Pr", 0.9932, 0.6616, 0.9282], ["O", 0.7665, 0.4587, 0.6783], ["O", 0.1763, 0.3803, 0.9582], ["O", 0.5305, 0.7435, 0.6828], ["O", 0.9866, 0.4521, 0.6302], ["O", 0.1441, 0.3359, 0.6302], ["Pr", 0.2145, 0.6741, 0.8647], ["O", 0.5628, 0.0406, 0.7366], ["Si", 0.915, 0.5172, 0.8193], ["Si", 0.1971, 0.5171, 0.715], ["Pr", 0.8731, 0.2224, 0.8659], ["O", 0.5367, 0.0896, 0.6246], ["O", 0.1412, 0.5591, 0.917], ["Pr", 0.6991, 0.1838, 0.776], ["O", 0.3255, 0.9773, 0.9169], ["O", 0.9465, 0.4575, 0.9601], ["O", 0.5031, 0.3087, 0.9174], ["O", 0.4626, 0.9918, 0.962], ["O", 0.5136, 0.7842, 0.8254], ["O", 0.8667, 0.8445, 0.9171], ["O", 0.9127, 0.2316, 0.7749], ["Pr", 0.6819, 0.7463, 0.8046], ["Si", 0.3154, 0.9794, 0.9501], ["O", 0.7036, 0.8416, 0.9609], ["Si", 0.2381, 0.3881, 0.8633], ["Si", 0.5066, 0.8888, 0.8029], ["O", 0.0398, 0.7568, 0.7611], ["O", 0.1695, 0.8375, 0.6325], ["O", 0.9444, 0.1469, 0.7255], ["O", 0.5348, 0.4589, 0.9612]]}, "definitions": "The barrier for holes is the channel's valence edge less the insulator's, and that for electrons is the insulator's conduction edge less the channel's. By our own rule, the glass's valence edge passes over one filled level for every 20 anions, which in oxides usually puts it 0.2 to 0.7 eV under the highest, and with nitrogen can put it further. Its conduction edge passes over up to as many empty levels that are spread over fewer than ten atoms.", "run_times": ["r²SCAN and HSE06 on the channel's crystal in our DFT code (4 atoms): 11 s on 16 vCPUs (Intel Xeon).", "melt, quench and vibrations of the glass with PET-MAD, 6 runs (112 atoms): 1,250 to 3,687 s each on 4 vCPUs (AMD EPYC, Intel Xeon).", "r²SCAN relaxation of the glass in our DFT code, 6 runs (112 atoms): 266 to 708 s each on 16 vCPUs (Intel Xeon).", "levels of the glass in our DFT code, once with HSE06 and twice with dielectric-dependent PBE0, 6 runs (112 atoms): 241 to 460 s each on 16 vCPUs (AMD EPYC, Intel Xeon).", "melt and quench of the insulator on the channel with PET-MAD, 10 runs (289 atoms): 926 to 1,959 s each on 16 vCPUs (AMD EPYC, Intel Xeon).", "r²SCAN relaxation of the stack in our DFT code, 10 runs (379 atoms): 460 to 1,160 s each on 16 vCPUs (AMD EPYC, Intel Xeon)."]}